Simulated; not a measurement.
{"formula": "AgZnGaSe3", "space_group": "Cm", "property": "surface energy and band edges", "of": {"face": "(1 1 0)", "terminations": ["half a plane of Ag, with Se at 0.66 Å and Zn at 1.26 Å beneath it as cut", "half a plane of Ag, with Se at 0.68 Å and Ga at 1.27 Å beneath it as cut"]}, "method": {"name": "r²SCAN+rVV10 on a slab", "program": "dft"}, "notes": ["The cut leaves half of one plane on each side, and a face that ends in a whole plane can have very different values.", "The cut breaks 5.3 Ag–Se (2.62 to 2.63 Å), 2.7 Ga–Se (2.47 Å) and 2.7 Zn–Se (2.44 Å) bonds per nm², for the two new faces together.", "The slab's two sides differ, so its energy and stress are their means, and any pair of numbers is in the order of the terminations.", "The slab is bare and stoichiometric. A learned potential (PET-OMat) chose its cut.", "The remaining notes are on the crystal's structure and ground state.", "r²SCAN+rVV10 puts Cu's and Ag's filled d levels too high, so such a compound's gap is typically 0.6 to 1.1 eV too narrow, and can close."], "caution": "Some of these results are doubtful; see the notes after them.", "values": {"mean_surface_energy_J_per_m2": null, "ionisation_energy_eV": null, "electron_affinity_eV": null}, "structure": {"cell": {"a": 13.524, "b": 3.984, "c": 5.9, "beta": 116.03}, "sites": [["Ag", "2a", 0, 0, 0], ["Zn", "2a", 0.3318, 0, 0.345], ["Ga", "2a", 0.6635, 0, 0.6589], ["Se", "2a", 0.1752, 0, 0.9169], ["Se", "2a", 0.4972, 0, 0.2873], ["Se", "2a", 0.8212, 0, 0.5713]], "relaxed_in": "r²SCAN+rVV10", "starting_structure": "a calculated one, made by putting other elements into a structure from the Materials Project or the Crystallography Open Database and relaxing it with the learned potential PET-OMat", "slab": {"atoms": 72, "thickness_A": 22.7, "surface_cell": {"a": 5.9, "b": 12.79, "gamma": 90.2}}}, "ground_state": {"method": "r²SCAN+rVV10", "program": "dft", "energy_above_hull_meV_per_atom": 21, "magnetic_order": "none"}, "notes_on_the_results": {"notes": ["As cut, the slab seems to have an electric field inside, from a polar cut or from charge that passes between its sides, and it wasn't relaxed. Another termination of this face needn't have one. Such a field tilts a slab's levels, and makes its energy depend on its thickness. So its figures are unreliable, and none is given as a value."], "on_the_method": {"known_error": "None applies, since it gives no value."}}, "run_times": {"this_property": ["The learned potential PET-OMat, first guess at the structure, which DFT may not use (6 atoms): 7 s on 4 vCPUs (AMD EPYC).", "The learned potential PET-OMat, screening and relaxations of candidate slabs, 5 runs (at most 128 atoms): from 35 s (1 face) to 3.1 min (14 faces) on 16 vCPUs, summing to 6.0 min.", "r²SCAN+rVV10 relaxation in a fixed cell (36 atoms, 8 k-points, cell with vacuum, 5 steps): 5 s on one H100 GPU.", "r²SCAN+rVV10 relaxation in a fixed cell (54 atoms, 8 k-points, cell with vacuum, 5 steps): 89 s on 16 vCPUs (AMD EPYC).", "r²SCAN+rVV10 single point, 7 runs: from 16 s (6 atoms, 204 k-points) to 3.7 min (36 atoms, 15 k-points, cell with vacuum) on 4 vCPUs, summing to 7.9 min.", "r²SCAN+rVV10 single point, 21 runs: from 21 s (12 atoms, 112 k-points) to 7.0 min (72 atoms, 50 k-points, cell with vacuum) on 16 vCPUs (AMD EPYC), summing to 37 min.", "r²SCAN+rVV10 single point with band energies (54 atoms, 15 k-points, bands at 22 k-points, cell with vacuum): 2.8 min on 16 vCPUs (AMD EPYC).", "r²SCAN+rVV10 single point with band energies, 2 runs (6 atoms, 135 k-points, bands at 1 k-point): 17 s each on 4 vCPUs (AMD EPYC).", "HSE06 single point with band energies (6 atoms, 135 k-points, bands at 1 k-point): 52 s on 16 vCPUs (Intel Xeon).", "HSE06 single point (36 atoms, 6 k-points, cell with vacuum): 21 min on 16 vCPUs (AMD EPYC).", "Together these used 19 vCPU-hours and 5 s of an H100.", "These runs were for 8 cuts of its faces together."]}}